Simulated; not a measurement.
{"formula": "Cu2PdTe6", "space_group": "P-31m", "property": "plasma frequency and Fermi velocity", "method": {"name": "r²SCAN+rVV10", "program": "The DFT code and BoltzTraP2 26.3.1", "known_error": "In our tests on 28 metals, its plasma frequencies missed the measured ones by 13% in the median and were mostly too high, most of all in the magnets Fe and FeSn, at 1.7 and 2.6 times the measured."}, "notes": ["BoltzTraP2 interpolated the bands from 880 irreducible k-points. The sums over the Fermi surface are at 300 K, without spin–orbit coupling. The plasma frequency is Drude's, unscreened. All electrons are taken to have one mean free path λ, which isn't calculated. Correlations that make electrons heavier are left out."], "structure": {"cell": {"a": 6.927, "c": 5.125}, "sites": [["Cu", "2c", "1/3", "2/3", 0], ["Pd", "1a", 0, 0, 0], ["Te", "6k", 0.3338, 0, 0.2709]], "relaxed_in": "r²SCAN+rVV10", "starting_structure": "a calculated one from the Alexandria database"}, "values": {"plasma_frequency_eV": 5.61, "rms_fermi_velocity_1e5_m_per_s": 7.75, "resistivity_times_mean_free_path_1e-16_ohm_m2": 13.1, "lowest_plasma_frequency_eV": 5.39, "highest_plasma_frequency_eV": 6.02, "resistivity_times_mean_free_path_along_best_axis_1e-16_ohm_m2": 11.8, "resistivity_times_mean_free_path_along_worst_axis_1e-16_ohm_m2": 13.8}, "ground_state": {"method": "r²SCAN+rVV10", "program": "dft", "energy_above_hull_meV_per_atom": 21, "magnetic_order": "none"}, "notes_on_the_results": {"notes": ["The plasma frequency is 5.39 eV in the ab plane and 6.02 along c, with a root mean square of 5.61. On their own k-mesh, these sums have 0.47 states per eV and atom at the Fermi level.", "The resistivity times λ is 13.8 × 10⁻¹⁶ Ω m² in the ab plane and 11.8 along c, with a harmonic mean of 13.1."]}, "run_times": {"this_property": ["r²SCAN+rVV10 single point with band energies, 7 runs (9 atoms, 288 k-points): from 9 s (bands at 56 k-points) to 30 s (bands at 880 k-points) on 16 vCPUs (AMD EPYC), summing to 1.9 min.", "BoltzTraP2, band interpolation and Boltzmann transport, 4 runs (9 atoms): from 9 s (8 bands, 146 irreducible k-points) to 20 s (8 bands, 880 irreducible k-points) on 4 vCPUs, summing to 52 s.", "Together these used 35 vCPU-minutes."]}}